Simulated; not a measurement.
{"film": "amorphous In–Ga–Zn oxide (In:Ga:Zn = 4:1:1)", "defect": "one Cl in place of an O", "series": "Cl atoms in place of O in amorphous In–Ga–Zn oxide (In:Ga:Zn = 4:1:1), from site to site", "method": "Plane-wave PAW DFT in our DFT code, at the one k-point (¼, ¼, ¼) and at the film's own fixed lattice. r²SCAN found the structures, with the middle of a smooth cutoff at 330 eV in the searches and then at 540 eV. HSE06, DD-PBE0 and HISS are single points at those structures, at 510 eV. DD-PBE0 has 1/ε∞ = 0.257 of exact exchange, by the film's calculated ε∞, and HISS is a double range-separated hybrid. An even number of electrons was relaxed without spin, and then tested for a lower magnetic state in r²SCAN, but not in the hybrids. \"HSE06, relaxed\" is no single point, but has each structure converged again in HSE06. At each charge DFT relaxed starting structures about the site. Where a first round of those gave a form of the wanted sort, with an even number of electrons, a learned potential proposed more. The lowest form of that sort was taken, which needn't be the lowest in the cell. Where hops were searched, it then settled, step by step, into any lower minimum that it reaches with its charge kept, either over less than 0.2 eV or, if that minimum is no hop away, by a way no higher than its lowest hop. The film wasn't annealed about it. At +1 it's the ion Cl⁻ at the chosen O's site, or within 2.5 Å of it. At −1, r²SCAN searched for a form that traps two further electrons on metals, of which one lies within 4.2 Å of that site or of the ion. Where there is none, or the level (+1/−1) lies over the conduction edge, it's a shallow donor as far as this search shows, and any such trap is at most metastable. Its starts had the ion at or beside its site, so that form and level are for an ion that has had no time to diffuse away. Parting into a neutral vacancy and a distant ion is often lower, and is estimated apart, where both were calculated. That adds the vacancy's formation energy to that of the added ion that is its cell's lowest in r²SCAN, with no interaction or barrier. Charge 0 wasn't searched, since all three traps of one electron that we tested gave it to the band in a larger cell. A formation energy has the Fermi level at the same method's conduction edge, counts Cl from ½Cl₂ and O from ½O₂ at rest, and has Kumagai and Oba's correction for a charge's images. A level (q/q′) is the Fermi level at which those charges' lowest forms tie. Unless they say otherwise, levels are counted from the same method's conduction edge in the perfect cell, with its atoms at rest, so a positive one is in the band. The valence edge is that cell's highest filled level, and a level under it means that the holes would rather be in the band. Two charges' forms may lie at different places, and what is calculated from both then includes the energy of that move. The edges are from a 2×2×2 mesh through Γ. Electrons that spread over more than a quarter of the atoms are the band's, and give no value. Atoms' charges and spins, lengths and harmonic wavenumbers are r²SCAN's, the last with all but the defect's own atoms held. A free energy adds the ideal gases, those atoms' modes and an O₂'s spin states, less the chosen O's three modes for each O of the film that those atoms include or replace, and no other change in the film's vibrations or edges. To see whether the glass itself had relaxed, each of r²SCAN's forms was undone and relaxed, which can miss a gain. A form one hop away wasn't, and may include one. It's the end of a hop that was recorded, and others may end lower. In, Ga and Zn count as bonded to O, F or N within 2.65, 2.35 and 2.5 Å, and to Cl within 0.35 more. Two anions are bonded within 2.1 Å, or 2.3 with Cl. A metal's count of O leaves out an added O₂. Its bond to O is broken or made if it passes that length by 0.15 Å on both sides. Coordinates are in Å from the middle of the defect's anions, or from the O that has most of a lone hole, as are a form's distances to the chosen site and to other forms. The film's change leaves out any atom that is added or taken out, with its bonds.", "film's_making": "The film is modelled by 7 cubic, periodic and stoichiometric cells of 174 atoms, with no surface and no hydrogen of their own. A learned potential cooled each from a melt, at 10 K/ps from 1,900 to 700 K, at no pressure. 1 more of this film's cells was dropped for beginning to crystallise. r²SCAN relaxed the cells to zero pressure, though a cube keeps a shear stress of about 1 GPa, and aged them: it put a vacancy (neutral, and +2) or a proton at each O, or a hydride beside each metal atom, relaxed, undid that and relaxed again, and kept any form that was over 0.04 eV lower with no O–O or metal–metal bond. A wider search can still find lower ones. A sputtered or ALD film isn't made so, and its structure may differ.", "known_errors": "At 30 sites of ten such defects in three compositions, r²SCAN's search was repeated with up to twice the starts and other random shakes. Of their 55 forms, 51 kept their energy within 0.05 eV. The other four differed by 0.3 to 0.5 eV (20 to 35% of r²SCAN's mean gap), two each way, so a search can miss a lower form. The two that fell were among the five traps beside F or Cl, so the level (+1/−1) may well be too high, there by 0.15 eV. In cells four times as large, relaxed again in r²SCAN at the lower cutoff and with no new search, 55 formation energies moved by 0.13 eV, and 39 levels by 0.12 (root mean squares; both about 9% of that gap). Those of charged added O, of two holes and of two trapped electrons moved by up to 0.5. At the same structures, 16 r²SCAN levels differed in VASP by 0.04 eV, and 47 formation energies by 0.08 (root mean squares; 3 and 6% of that gap). At 15 sites this defect's formation energy at +1 was higher there, by 0.13 eV (9%) on average, for a reason that we haven't traced. From each method's conduction edge, 27 two-electron levels of added O, and of N, F or Cl in an O's place, lay on average 0.60 eV higher in r²SCAN than in the RPA with G₀W₀'s edge, and 0.42 higher in HSE06 (20 and 14% of G₀W₀'s gap). DD-PBE0's and HISS's differed from the RPA's by 2 and 4% of it (root mean squares).", "lab_check": "No energy or level of this defect in an amorphous film was compared with a measurement, so those and their trends with composition are unchecked. In crystals, the enthalpies of making ZnCl₂, GaCl₃ and InCl₃ from their metals' oxides and Cl₂, with O₂ given off, were compared with measured ones, at 298 K and with r²SCAN's harmonic modes. HSE06's were 0.06 eV off for each Cl (a root mean square; 25% of these small enthalpies), within our bar of 0.2 eV, r²SCAN's 28%, DD-PBE0's 24% and HISS's 9%. HSE06's changes between metals were off by 12% of the measured changes, within our bar of 50%. None has dispersion, which would lower these open crystals, so errors may cancel there. HSE06's gap of amorphous InGaZnO₄ is 21% under measured ones, and DD-PBE0's and HISS's are 8 to 9% over.", "cell": {"atoms": "In48 Ga12 Zn12 O102", "side_Å": 13.23, "film's_density_g/cm³": 6.37}, "site": "cell 2, site 171 (In3Ga), an O that was chosen at random, apart from its cell's others", "that_O_in_the_perfect_film": {"its_metals_(and_how_many_O_each_has)": "Ga at 2.07 Å (5 O), In at 2.18 Å (6 O), In at 2.19 Å (6 O), In at 2.20 Å (6 O)", "Bader_charge_e": -1.31, "electron's_potential_energy_over_the_mean_at_O_eV": 0.27, "atoms_within_3.5_Å_of_it_xyz": "O 0.00 0.00 0.00; Ga 1.57 1.21 -0.57; In 0.96 -0.87 1.75; In -1.73 -1.09 -0.78; In -1.11 1.67 0.89; O -0.15 -2.45 -1.08; O 0.35 2.65 -0.31; O 0.25 1.12 2.48; O 2.51 0.62 0.99; O 1.95 0.10 -2.00; O -2.80 0.37 0.51; In 1.81 -1.89 -1.54; O -2.31 0.48 -2.19; O 2.48 -2.03 0.46; O -0.68 -1.61 2.85"}, "cell's_gap_eV": {"r²SCAN": 1.15, "HSE06": 2.21, "DD-PBE0": 2.96, "HISS": 3.09, "HSE06, relaxed": 2.27}, "calculated_static_permittivity_in_the_correction": 14.0, "charges": [{"charge": "+1", "starting_structures": "25", "it_is": "a chloride ion", "its_anions": [{"atom": "Cl", "its_metals_(and_how_many_O_each_has)": "In at 2.57 Å (5 O), In at 2.64 Å (4 O), In at 2.87 Å (5 O), In at 2.94 Å (5 O)", "Bader_charge_e": -0.67}], "from_the_chosen_site_Å": 0.89, "film's_change": {"furthest_move": "In by 1.48 Å", "move_over_0.5_Å": "1 In and 4 O", "bonds_broken": "2 In–O and 1 Ga–O", "bonds_made": "2 In–O"}, "atoms_within_3.5_Å_xyz": "Cl 0.00 0.00 0.00; In -2.10 -0.50 -1.40; In 0.08 0.01 2.64; O -0.49 -1.68 -2.19; Ga 1.65 2.02 -1.05; O -0.10 1.97 2.01; In -1.41 2.48 0.37; In 1.63 -1.20 -2.12; O 2.60 -1.33 -0.30; O 2.53 1.52 0.47; O -2.95 0.99 0.09; O 1.74 0.85 -2.47; O -1.71 -0.93 2.46; O 0.17 3.13 -0.79; O -2.32 -2.35 -0.14", "its_own_atoms'_wavenumbers_cm⁻¹": [284, 224, 140], "formation_energy_eV": {"r²SCAN": 2.06, "HSE06": 2.26, "DD-PBE0": 2.58, "HISS": 2.7, "HSE06, relaxed": 2.29}, "of_which_the_images'_correction_in_r²SCAN_eV": 0.13, "to_add_for_a_free_energy_eV": {"against": "1 bar of Cl₂ and 0.2 bar of O₂", "100 °C": -0.04}}, {"charge": "−1", "starting_structures": "35, of which 35 shared their charge with a band, or had no bond to hold it", "no_form": "r²SCAN found none here, and the hybrids weren't tried."}], "levels_from_the_conduction_edge_eV": "None was found: in r²SCAN no form kept further electrons at the defect, so there it's probably a shallow donor.", "formation_energy_of_this_site's_bare_vacancy,_before_any_settling_elsewhere,_by_charge_eV": {"+2": {"r²SCAN": 2.53, "HSE06": 2.57, "DD-PBE0": 3.24, "HISS": 3.5, "HSE06, relaxed": 2.64}}, "energy_of_filling_it_from_½Cl₂,_with_electrons_at_the_conduction_edge_eV": {"from charge +2 to +1": {"r²SCAN": -0.47, "HSE06": -0.31, "DD-PBE0": -0.67, "HISS": -0.8, "HSE06, relaxed": -0.34}}, "note_on_the_runs": "A run of rough relaxations has up to four, with the time of all and the steps of the longest.", "run_times": ["rough r²SCAN relaxations of a search, in our DFT code, 24 runs (174 atoms): 219 to 1,775 s each on 4 vCPUs (AMD EPYC, Intel Xeon).", "relaxations with a learned potential, and not DFT (174 atoms): 6 s on one shared H100.", "r²SCAN relaxation and single point, in our DFT code, 3 runs (174 atoms): 250 to 1,099 s each on 8 vCPUs (AMD EPYC, Intel Xeon).", "single points in HSE06, DD-PBE0, HISS, with the search for lower states, in our DFT code (174 atoms): 88 s on one H100.", "HSE06 relaxation and single point, in our DFT code (174 atoms): 27 s on one H100.", "r²SCAN force constants by finite differences, in our DFT code, 2 runs (174 atoms): 244 to 441 s each on 8 vCPUs (AMD EPYC, Intel Xeon).", "the molecule Cl₂ in each method, with its modes, in our DFT code (2 atoms): 248 s on 8 vCPUs (Intel Xeon).", "the molecule O₂ in each method, in our DFT code (2 atoms): 58 s on one H200.", "rough r²SCAN relaxations of a search, in our DFT code (174 atoms): 57 s on 8 vCPUs (AMD EPYC).", "single points in HSE06, DD-PBE0, HISS, with the search for lower states, in our DFT code (174 atoms): 53 s on one H200.", "HSE06 relaxation and single point, in our DFT code (174 atoms): 22 s on one H200.", "single points in r²SCAN, HSE06, DD-PBE0, HISS, with the search for lower states, in our DFT code (174 atoms): 131 s on one H200.", "single points in HSE06, with the search for lower states, in our DFT code (174 atoms): 41 s on one H200."]}